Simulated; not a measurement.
{"formula": "Ca2SnO4", "space_group": "Cmce", "property": "Seebeck coefficient against doping and temperature", "of": {"carriers": "electrons"}, "method": {"name": "Boltzmann equation at a constant relaxation time, on r²SCAN's bands with spin–orbit coupling", "program": "The DFT code and BoltzTraP2 26.3.1", "known_error": "In our only tests with gaps over 1 eV in r²SCAN, on three oxides and TiCoSb, whose gaps reach 2.2 eV, it fell short of all 14 measured coefficients, typically by a third."}, "notes": ["BoltzTraP2 interpolated the bands from 167 k-points that symmetry leaves distinct, and misses further points near the edges by about 1 meV.", "Each mass is that of one parabolic band with as many electrons and the same conductivity or Seebeck coefficient.", "The values without an axis are for grains of all orientations side by side.", "While one sign of carrier conducts, the coefficient depends on how the relaxation time changes with energy, and not on its length. The second set of values has scattering in proportion to the density of states, which in doped crystals missed measurements by more, nearly always falling short, and sometimes had the wrong sign.", "The highest power factor is sought among the dopings of 10¹⁷ to 10²¹ per cm³ that give the coefficient the carriers' own sign, and leave the Fermi level within 0.5 eV of the gap.", "Doping only moves the Fermi level in the static crystal's bands, which is crude at 10²¹ per cm³. Phonon drag and polarons are left out, and whether the crystal can be so doped or so heated isn't calculated.", "The remaining notes are on the crystal's structure and ground state.", "The gap in r²SCAN is typically 20 to 30% too narrow, by our tests."], "caution": "Some of these results are doubtful; see the notes after them.", "values": {"net_doping_per_cm3": [1e+18, 1e+19, 1e+20, 1e+21], "seebeck_coefficient_microvolt_per_K": {"300 K": [-387, -198, -61, null], "600 K": [-478, -283, -114, null], "900 K": [-532, -336, -155, null]}, "seebeck_coefficient_with_scattering_by_density_of_states_microvolt_per_K": {"300 K": [-337, -155, -37, null], "600 K": [-427, -234, -76, null], "900 K": [-479, -284, -108, null]}, "seebeck_coefficient_by_axis_microvolt_per_K": {"a": {"300 K": [-388, -199, -62, null], "600 K": [-479, -284, -116, null], "900 K": [-535, -338, -158, null]}, "b": {"300 K": [-386, -196, -59, null], "600 K": [-474, -279, -109, null], "900 K": [-525, -329, -146, null]}, "c": {"300 K": [-388, -199, -62, null], "600 K": [-479, -284, -116, null], "900 K": [-535, -338, -158, null]}}, "conductivity_over_relaxation_time_1e18_per_ohm_m_s": {"300 K": [0.064, 0.63, 6.0, null], "600 K": [0.061, 0.61, 5.8, null], "900 K": [0.059, 0.59, 5.7, null]}, "conductivity_over_relaxation_time_by_axis_1e18_per_ohm_m_s": {"a": {"300 K": [0.073, 0.73, 6.9, null], "600 K": [0.071, 0.71, 6.8, null], "900 K": [0.069, 0.69, 6.7, null]}, "b": {"300 K": [0.051, 0.5, 4.6, null], "600 K": [0.048, 0.48, 4.4, null], "900 K": [0.045, 0.45, 4.2, null]}, "c": {"300 K": [0.067, 0.66, 6.3, null], "600 K": [0.065, 0.65, 6.2, null], "900 K": [0.063, 0.63, 6.1, null]}}, "fermi_level_above_the_conduction_band_bottom_eV": {"300 K": [-0.05, 0.02, 0.17, null], "600 K": [-0.16, -0.03, 0.16, null], "900 K": [-0.29, -0.1, 0.13, null]}, "conductivity_mass_in_electron_masses": {"300 K": [0.44, 0.45, 0.47, null], "600 K": [0.46, 0.46, 0.48, null], "900 K": [0.48, 0.48, 0.5, null]}, "seebeck_mass_in_electron_masses": {"300 K": [0.44, 0.44, 0.45, null], "600 K": [0.44, 0.44, 0.45, null], "900 K": [0.45, 0.45, 0.46, null]}, "highest_power_factor_over_relaxation_time_1e10_W_per_m_K2_s": {"300 K": 2.8, "600 K": 7.6, "900 K": 14}, "doping_at_that_power_factor_per_cm3": {"300 K": 3e+19, "600 K": 7e+19, "900 K": 1e+20}, "seebeck_coefficient_at_that_power_factor_microvolt_per_K": {"300 K": -130, "600 K": -135, "900 K": -135}, "gap_of_these_bands_eV": 3.85}, "structure": {"cell": {"a": 5.608, "b": 11.781, "c": 5.741}, "sites": [["Ca", "8f", 0, 0.1518, 0.4886], ["Sn", "4a", 0, 0, 0], ["O", "8e", 0.25, 0.4616, 0.25], ["O", "8f", 0, 0.1674, 0.0916]], "relaxed_in": "r²SCAN", "starting_structure": "a guess, made by putting other elements into another crystal's structure, and relaxing or resizing it with learned potentials"}, "ground_state": {"method": "r²SCAN", "program": "dft", "energy_above_hull_meV_per_atom": 79, "magnetic_order": "none"}, "notes_on_the_results": {"notes": ["The bands have a gap of 3.85 eV, against a gap of 3.85 eV without spin–orbit coupling.", "Within 0.3 eV of their bottom, the conduction bands have minima at Γ (one valley).", "A null Seebeck coefficient at one doping is where the Fermi level would lie over 0.5 eV beyond the gap, which wasn't calculated.", "The remaining notes are on the crystal's structure and ground state.", "The crystal lies 79 meV per atom above another structure of this formula, a measured one (COD 1529022) in space group Pbam."]}, "run_times": {"this_property": ["r²SCAN+SOC single point with band energies, 3 runs (14 atoms, 48 k-points): from 9 s (bands at 29 k-points) to 31 s (bands at 124 k-points) on 16 vCPUs (AMD EPYC), summing to 54 s.", "BoltzTraP2, band interpolation and Boltzmann transport (14 atoms, 14 bands, 167 irreducible k-points): 9 s on 4 vCPUs (AMD EPYC).", "BoltzTraP2, band interpolation and search for valleys (14 atoms, 14 bands, 167 irreducible k-points): 4 s on 4 vCPUs (AMD EPYC).", "Together these used 15 vCPU-minutes."]}}